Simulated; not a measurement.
{"material": "amorphous La₀.₆Hf₀.₄O₁.₇ on InAlAs₂", "family": "amorphous insulators on silicon, germanium and other cubic channels", "design": {"channel": "InAlAs2", "host": "La", "guest": "Hf", "share": 0.4, "nitrogen": 0}, "what": "one periodic stack of amorphous La₀.₆Hf₀.₄O₁.₇ and InAlAs₂(001), with two interfaces", "formula": "Al24Hf20In24La30As40O97", "method": "A stack is periodic, with two abrupt interfaces on InAlAs₂(001), and has no native oxide, interlayer, hydrogen or fixed charge. Both of the channel's faces end in Al and In. The insulator has just enough extra anions to take the electrons of the faces' cut bonds. The channel is an unstrained, ordered cell of eight atoms, and not a random alloy. The insulator was melted and quenched between the faces by the learned potential PET-MAD, with every mass set to 25 u, under restraints that keep the channel whole, its back bonds free of anions, the anions apart and the film unpolarised. Then r²SCAN relaxed it for up to about eight steps at one k-point, with the channel's inner planes held, and lined up the two sides by the potentials at their atoms. The insulator's edges are medians over 6 cells of the glass alone, which PET-MAD quenched and r²SCAN relaxed. They are from PBE0 with 1/ε∞ of exact exchange, in one snapshot of PET-MAD's zero-point and 300 K vibrations. The channel's edges are HSE06's at r²SCAN's lattice, with the valence edge raised as spin–orbit coupling raises r²SCAN's. The code is our DFT code, but for the channel's lattice and spin–orbit shift and the glass's ε∞, which are VASP's.", "check_against_measurements": {"summary": "This method failed its check, against internal photoemission from one group on 12 channels and photoemission from seven groups on silicon. Between channels, a change in the insulator's conduction edge over the channel's valence edge was 0.68 eV off (root mean square), where 0.5 was allowed and predicting no change gives 0.70. A change of insulator was 0.69 eV off for electrons, against 0.64, and 0.87 for holes, against 0.92. Without silica, both were about twice as far off as predicting no change. Against internal photoemission, the conduction edges of insulators other than silica lay 0.5 eV too low on silicon, on average, and 0.5 eV too high on germanium. Barriers for holes were 0.7 eV too high on average, and Al₂O₃'s and HfO₂'s on silicon 0.9 to 2.3 eV too high. Nine of the alloy channels weren't compared, SiGe among them. The channel's gap, which the barrier for electrons subtracts, is unchecked, as are the density, the permittivity and the bonds.", "properties": {}}, "caveats": ["The potential feels no long-range field, and it sets where the ions near the interface end up, and so the interface's dipole. Melting eight pairs again in r²SCAN moved their mean barriers by up to 0.7 eV, and the standard errors leave that out.", "A stack has a gap if r²SCAN gives it over 0.3 eV at its one k-point. The others are averaged in, and the mean is unsound if they are the majority.", "By our own rule, a cell is partly crystallised if its cations' strongest Bragg peak is over half a perfect crystal's. Glassy ones have 0.15 to 0.4 of it, and some lie between.", "The hybrid's gaps of these glasses can miss those of real films by about 2 eV either way. Silica's is 9.9 eV against a measured 8.9 (Afanas'ev and Stesmans, 2000)."], "this_stack": {"electron_barrier_ev": 1.814, "hole_barrier_ev": 2.494, "r2scan_gap_at_one_k_point_ev": 1.988}, "mean_of_all_stacks": {"electron_barrier_ev": 2.003, "hole_barrier_ev": 2.304, "percent_with_a_gap": 100.0}, "partly_crystallised": false, "strongest_bragg_peak_of_the_cations": 0.404, "mean_atom_of_the_channel_faces": {"bonds_to_insulator_anions": 2.188, "bonds_to_insulator_cations": 0.062, "bonds_along_the_face": 0.0, "share_with_under_four_bonds": 0.0}, "largest_force_left_ev_angstrom": 0.114, "quench_ps": 14.1, "structure_from_learned_potential": {"lattice_angstrom": [[11.771, 0.0, 0.0], [0.0, 11.771, 0.0], [0.0, 0.0, 32.768]], "sites_fractional": [["Al", 0.0264, 0.0355, 0.4525], ["In", 0.2476, 0.2529, 0.4456], ["Al", 0.0203, 0.4695, 0.4675], ["In", 0.2692, 0.7488, 0.4461], ["Al", 0.4825, 0.9614, 0.4515], ["In", 0.7889, 0.284, 0.4505], ["Al", 0.5166, 0.522, 0.4483], ["In", 0.7401, 0.7048, 0.4473], ["As", 0.1144, 0.3819, 0.4028], ["As", 0.3988, 0.1225, 0.4074], ["As", 0.1104, 0.8742, 0.4096], ["As", 0.3937, 0.6242, 0.3999], ["As", 0.6223, 0.3764, 0.4075], ["As", 0.8885, 0.1277, 0.405], ["As", 0.6224, 0.8666, 0.4065], ["As", 0.8986, 0.6084, 0.4065], ["Al", 0.004, 0.2533, 0.3585], ["In", 0.2501, 0.9996, 0.362], ["Al", 0.9957, 0.7485, 0.3619], ["In", 0.2504, 0.5007, 0.3579], ["Al", 0.5043, 0.2505, 0.3607], ["In", 0.7497, 0.0002, 0.3593], ["Al", 0.5043, 0.7538, 0.3577], ["In", 0.7551, 0.5048, 0.3592], ["As", 0.1142, 0.125, 0.3143], ["As", 0.3858, 0.375, 0.3143], ["As", 0.1142, 0.625, 0.3143], ["As", 0.3858, 0.875, 0.3143], ["As", 0.6142, 0.125, 0.3143], ["As", 0.8858, 0.375, 0.3143], ["As", 0.6142, 0.625, 0.3143], ["As", 0.8858, 0.875, 0.3143], ["Al", 0.0, 0.0, 0.2694], ["In", 0.25, 0.25, 0.2694], ["Al", 0.0, 0.5, 0.2694], ["In", 0.25, 0.75, 0.2694], ["Al", 0.5, 0.0, 0.2694], ["In", 0.75, 0.25, 0.2694], ["Al", 0.5, 0.5, 0.2694], ["In", 0.75, 0.75, 0.2694], ["As", 0.1142, 0.375, 0.2245], ["As", 0.3858, 0.125, 0.2245], ["As", 0.1142, 0.875, 0.2245], ["As", 0.3858, 0.625, 0.2245], ["As", 0.6142, 0.375, 0.2245], ["As", 0.8858, 0.125, 0.2245], ["As", 0.6142, 0.875, 0.2245], ["As", 0.8858, 0.625, 0.2245], ["Al", 0.0, 0.25, 0.1796], ["In", 0.25, 0.0, 0.1796], ["Al", 0.0, 0.75, 0.1796], ["In", 0.25, 0.5, 0.1796], ["Al", 0.5, 0.25, 0.1796], ["In", 0.75, 0.0, 0.1796], ["Al", 0.5, 0.75, 0.1796], ["In", 0.75, 0.5, 0.1796], ["As", 0.1142, 0.125, 0.1347], ["As", 0.3858, 0.375, 0.1347], ["As", 0.1142, 0.625, 0.1347], ["As", 0.3858, 0.875, 0.1347], ["As", 0.6142, 0.125, 0.1347], ["As", 0.8858, 0.375, 0.1347], ["As", 0.6142, 0.625, 0.1347], ["As", 0.8858, 0.875, 0.1347], ["Al", 0.0021, 0.9975, 0.0888], ["In", 0.2426, 0.2565, 0.09], ["Al", 0.9906, 0.5074, 0.0894], ["In", 0.2473, 0.7492, 0.0867], ["Al", 0.5043, 0.9955, 0.0919], ["In", 0.747, 0.2557, 0.091], ["Al", 0.4978, 0.5016, 0.0893], ["In", 0.7584, 0.7391, 0.0889], ["As", 0.1015, 0.3809, 0.0442], ["As", 0.392, 0.1286, 0.0515], ["As", 0.097, 0.8625, 0.0391], ["As", 0.3922, 0.6244, 0.0412], ["As", 0.608, 0.3738, 0.0432], ["As", 0.9018, 0.1475, 0.0482], ["As", 0.6176, 0.869, 0.0458], ["As", 0.8939, 0.6296, 0.039], ["Al", 0.9647, 0.2952, 0.995], ["In", 0.2581, 0.9929, 0.015], ["Al", 0.0626, 0.7333, 0.9701], ["In", 0.2419, 0.5007, 0.0025], ["Al", 0.5276, 0.2143, 0.0038], ["In", 0.7614, 0.0141, 0.0159], ["Al", 0.4779, 0.7801, 0.9966], ["In", 0.7468, 0.4999, 0.0017], ["O", 0.1094, 0.8287, 0.9294], ["O", 0.1335, 0.5404, 0.7385], ["O", 0.8776, 0.9128, 0.6889], ["La", 0.6756, 0.8865, 0.6614], ["O", 0.881, 0.3073, 0.5719], ["Hf", 0.4918, 0.3537, 0.6215], ["O", 0.8024, 0.4195, 0.6691], ["La", 0.9775, 0.4432, 0.7024], ["O", 0.7197, 0.6115, 0.5609], ["O", 0.7262, 0.1893, 0.501], ["La", 0.5229, 0.2226, 0.7651], ["O", 0.3269, 0.2338, 0.505], ["La", 0.0623, 0.5022, 0.8065], ["O", 0.9582, 0.0138, 0.4996], ["O", 0.4413, 0.0496, 0.9031], ["O", 0.1337, 0.8664, 0.53], ["O", 0.7913, 0.1846, 0.8037], ["Hf", 0.7232, 0.2646, 0.6826], ["O", 0.4722, 0.2267, 0.9551], ["O", 0.0853, 0.0957, 0.6886], ["O", 0.557, 0.3884, 0.8057], ["O", 0.6994, 0.5807, 0.946], ["O", 0.9171, 0.6583, 0.7995], ["O", 0.5367, 0.7575, 0.9485], ["La", 0.7667, 0.0216, 0.8436], ["La", 0.0219, 0.0259, 0.9352], ["Hf", 0.3099, 0.7291, 0.8275], ["Hf", 0.2269, 0.6731, 0.7169], ["La", 0.4967, 0.7801, 0.7453], ["Hf", 0.4341, 0.6067, 0.6593], ["O", 0.5589, 0.4858, 0.6554], ["La", 0.1853, 0.1658, 0.6269], ["La", 0.2875, 0.4521, 0.5295], ["La", 0.5231, 0.2537, 0.508], ["O", 0.3003, 0.7687, 0.7656], ["La", 0.7462, 0.8098, 0.943], ["O", 0.5357, 0.9851, 0.6258], ["La", 0.7608, 0.1558, 0.5832], ["Hf", 0.3983, 0.0443, 0.8412], ["O", 0.3352, 0.6903, 0.8906], ["O", 0.5689, 0.1951, 0.6938], ["O", 0.67, 0.6666, 0.7678], ["O", 0.3918, 0.2185, 0.6351], ["O", 0.8845, 0.2135, 0.7006], ["O", 0.9592, 0.0853, 0.6096], ["O", 0.0381, 0.5999, 0.874], ["La", 0.2213, 0.5225, 0.9], ["O", 0.86, 0.9451, 0.9688], ["O", 0.8548, 0.3743, 0.9688], ["O", 0.1304, 0.1305, 0.468], ["Hf", 0.7663, 0.701, 0.8173], ["La", 0.9819, 0.73, 0.6461], ["O", 0.2525, 0.6595, 0.5007], ["Hf", 0.4153, 0.475, 0.8182], ["La", 0.8117, 0.464, 0.6], ["Hf", 0.9247, 0.066, 0.6682], ["O", 0.3653, 0.8705, 0.988], ["O", 0.5231, 0.9509, 0.7093], ["O", 0.2547, 0.5644, 0.8211], ["O", 0.5437, 0.0097, 0.4974], ["Hf", 0.4503, 0.0811, 0.6734], ["O", 0.2661, 0.3968, 0.9514], ["Hf", 0.5887, 0.1094, 0.9263], ["La", 0.279, 0.3657, 0.7161], ["O", 0.1667, 0.3445, 0.5812], ["Hf", 0.5239, 0.9744, 0.5641], ["O", 0.4659, 0.6413, 0.818], ["O", 0.136, 0.3569, 0.6663], ["O", 0.9905, 0.5206, 0.6286], ["O", 0.9176, 0.3975, 0.7717], ["O", 0.6635, 0.3022, 0.6225], ["La", 0.2972, 0.215, 0.9236], ["La", 0.963, 0.1881, 0.7683], ["O", 0.7798, 0.7993, 0.4988], ["O", 0.9592, 0.7632, 0.5641], ["O", 0.6869, 0.2264, 0.9019], ["O", 0.1846, 0.6299, 0.657], ["O", 0.0749, 0.152, 0.8272], ["O", 0.6347, 0.1164, 0.9865], ["La", 0.5354, 0.6158, 0.8959], ["O", 0.9153, 0.3696, 0.4803], ["La", 0.7631, 0.9913, 0.4876], ["Hf", 0.1608, 0.4817, 0.6219], ["O", 0.1483, 0.8008, 0.8396], ["O", 0.5639, 0.1411, 0.5635], ["La", 0.7498, 0.3779, 0.8112], ["O", 0.3684, 0.5554, 0.7165], ["Hf", 0.1017, 0.6929, 0.5298], ["O", 0.0131, 0.6008, 0.4924], ["O", 0.1344, 0.3973, 0.4943], ["O", 0.6094, 0.8256, 0.5611], ["La", 0.6987, 0.5557, 0.7098], ["La", 0.8563, 0.5478, 0.9062], ["Hf", 0.0105, 0.7696, 0.881], ["O", 0.6831, 0.3472, 0.7356], ["O", 0.9365, 0.7112, 0.9421], ["O", 0.6014, 0.6205, 0.4739], ["O", 0.3464, 0.3444, 0.783], ["O", 0.268, 0.0538, 0.7974], ["O", 0.1669, 0.5897, 0.5719], ["O", 0.8878, 0.1126, 0.8921], ["O", 0.2141, 0.0616, 0.9589], ["O", 0.0476, 0.9753, 0.7716], ["O", 0.8791, 0.3737, 0.8715], ["La", 0.9403, 0.8121, 0.7494], ["La", 0.0351, 0.2586, 0.5308], ["O", 0.3437, 0.4595, 0.6355], ["O", 0.7096, 0.5687, 0.8543], ["La", 0.214, 0.9893, 0.727], ["O", 0.7817, 0.8648, 0.799], ["O", 0.5764, 0.7009, 0.6857], ["O", 0.3959, 0.8726, 0.8438], ["O", 0.7552, 0.0965, 0.6532], ["Hf", 0.1193, 0.9853, 0.8303], ["O", 0.5441, 0.0771, 0.8141], ["O", 0.9814, 0.9334, 0.8636], ["O", 0.2211, 0.0172, 0.878], ["O", 0.3495, 0.2097, 0.8528], ["O", 0.0866, 0.8867, 0.6162], ["O", 0.8188, 0.9558, 0.561], ["O", 0.1538, 0.6186, 0.9664], ["O", 0.672, 0.9705, 0.9072], ["O", 0.1658, 0.3687, 0.8519], ["O", 0.3561, 0.76, 0.6837], ["O", 0.3622, 0.8895, 0.4667], ["Hf", 0.2172, 0.2478, 0.8153], ["O", 0.2962, 0.006, 0.6575], ["O", 0.4461, 0.4517, 0.4868], ["O", 0.4905, 0.4021, 0.5646], ["O", 0.89, 0.6386, 0.7037], ["O", 0.4241, 0.6782, 0.6034], ["O", 0.7911, 0.7638, 0.6239], ["Hf", 0.8524, 0.2596, 0.9134], ["Hf", 0.0104, 0.951, 0.5656], ["La", 0.2591, 0.0187, 0.5109], ["O", 0.1338, 0.2964, 0.762], ["La", 0.2834, 0.8315, 0.6205], ["O", 0.1095, 0.8004, 0.7104], ["O", 0.3631, 0.9447, 0.5656], ["O", 0.9993, 0.2227, 0.9505], ["O", 0.3565, 0.155, 0.7205], ["Hf", 0.7839, 0.776, 0.5615], ["O", 0.8308, 0.7543, 0.8763], ["La", 0.3167, 0.8784, 0.9185], ["O", 0.1295, 0.0864, 0.5605], ["O", 0.4195, 0.4676, 0.8777], ["La", 0.5365, 0.6311, 0.5453]]}, "structure_after_r2scan": {"lattice_angstrom": [[11.771, 0.0, 0.0], [0.0, 11.771, 0.0], [0.0, 0.0, 32.768]], "sites_fractional": [["Al", 0.023, 0.0351, 0.4516], ["In", 0.242, 0.2561, 0.4466], ["Al", 0.022, 0.4652, 0.4653], ["In", 0.2673, 0.7485, 0.4467], ["Al", 0.4779, 0.966, 0.4497], ["In", 0.7875, 0.2823, 0.45], ["Al", 0.5132, 0.5182, 0.4472], ["In", 0.7342, 0.7041, 0.4467], ["As", 0.1128, 0.3804, 0.4009], ["As", 0.394, 0.1263, 0.4066], ["As", 0.1074, 0.8714, 0.4095], ["As", 0.3909, 0.6247, 0.3998], ["As", 0.6217, 0.3745, 0.4065], ["As", 0.887, 0.1274, 0.4039], ["As", 0.6183, 0.8667, 0.4059], ["As", 0.8962, 0.6094, 0.4068], ["Al", 0.0024, 0.2514, 0.3579], ["In", 0.2483, 0.9982, 0.3625], ["Al", 0.9936, 0.747, 0.3617], ["In", 0.2504, 0.5005, 0.3576], ["Al", 0.5034, 0.2498, 0.3604], ["In", 0.7484, 0.9984, 0.3593], ["Al", 0.5025, 0.7526, 0.3577], ["In", 0.7549, 0.5043, 0.3594], ["As", 0.1142, 0.125, 0.3143], ["As", 0.3858, 0.375, 0.3143], ["As", 0.1142, 0.625, 0.3143], ["As", 0.3858, 0.875, 0.3143], ["As", 0.6142, 0.125, 0.3143], ["As", 0.8858, 0.375, 0.3143], ["As", 0.6142, 0.625, 0.3143], ["As", 0.8858, 0.875, 0.3143], ["Al", 0.0, 0.0, 0.2694], ["In", 0.25, 0.25, 0.2694], ["Al", 0.0, 0.5, 0.2694], ["In", 0.25, 0.75, 0.2694], ["Al", 0.5, 0.0, 0.2694], ["In", 0.75, 0.25, 0.2694], ["Al", 0.5, 0.5, 0.2694], ["In", 0.75, 0.75, 0.2694], ["As", 0.1142, 0.375, 0.2245], ["As", 0.3858, 0.125, 0.2245], ["As", 0.1142, 0.875, 0.2245], ["As", 0.3858, 0.625, 0.2245], ["As", 0.6142, 0.375, 0.2245], ["As", 0.8858, 0.125, 0.2245], ["As", 0.6142, 0.875, 0.2245], ["As", 0.8858, 0.625, 0.2245], ["Al", 0.0, 0.25, 0.1796], ["In", 0.25, 0.0, 0.1796], ["Al", 0.0, 0.75, 0.1796], ["In", 0.25, 0.5, 0.1796], ["Al", 0.5, 0.25, 0.1796], ["In", 0.75, 0.0, 0.1796], ["Al", 0.5, 0.75, 0.1796], ["In", 0.75, 0.5, 0.1796], ["As", 0.1142, 0.125, 0.1347], ["As", 0.3858, 0.375, 0.1347], ["As", 0.1142, 0.625, 0.1347], ["As", 0.3858, 0.875, 0.1347], ["As", 0.6142, 0.125, 0.1347], ["As", 0.8858, 0.375, 0.1347], ["As", 0.6142, 0.625, 0.1347], ["As", 0.8858, 0.875, 0.1347], ["Al", 0.0018, 0.9974, 0.0887], ["In", 0.2438, 0.2559, 0.0905], ["Al", 0.9908, 0.5076, 0.0894], ["In", 0.2477, 0.7489, 0.0866], ["Al", 0.5039, 0.9962, 0.0914], ["In", 0.7458, 0.2567, 0.0913], ["Al", 0.4971, 0.5023, 0.089], ["In", 0.7571, 0.7409, 0.0886], ["As", 0.1015, 0.3792, 0.0451], ["As", 0.3925, 0.1303, 0.0511], ["As", 0.0951, 0.8605, 0.0397], ["As", 0.3921, 0.6257, 0.0406], ["As", 0.6073, 0.374, 0.0433], ["As", 0.9018, 0.1496, 0.0488], ["As", 0.6171, 0.8709, 0.0449], ["As", 0.8949, 0.6316, 0.0393], ["Al", 0.9643, 0.2956, 0.9959], ["In", 0.2562, 0.994, 0.0155], ["Al", 0.0599, 0.7358, 0.9703], ["In", 0.2376, 0.5026, 0.0027], ["Al", 0.5275, 0.2157, 0.0034], ["In", 0.7618, 0.0175, 0.0152], ["Al", 0.476, 0.7833, 0.9963], ["In", 0.7476, 0.5008, 0.0023], ["O", 0.1096, 0.8302, 0.9298], ["O", 0.1233, 0.5458, 0.7389], ["O", 0.8712, 0.9155, 0.6891], ["La", 0.6716, 0.8862, 0.662], ["O", 0.8756, 0.309, 0.5701], ["Hf", 0.4862, 0.3543, 0.621], ["O", 0.7953, 0.422, 0.6691], ["La", 0.9714, 0.4448, 0.7021], ["O", 0.7146, 0.613, 0.5603], ["O", 0.7228, 0.1897, 0.5002], ["La", 0.5181, 0.2246, 0.7635], ["O", 0.3243, 0.2277, 0.5053], ["La", 0.0562, 0.5015, 0.8068], ["O", 0.9541, 0.0157, 0.4987], ["O", 0.4412, 0.0532, 0.9024], ["O", 0.13, 0.8669, 0.5279], ["O", 0.7924, 0.1821, 0.8032], ["Hf", 0.7181, 0.2678, 0.6817], ["O", 0.4732, 0.2323, 0.9547], ["O", 0.0797, 0.0966, 0.6882], ["O", 0.5536, 0.392, 0.8048], ["O", 0.6956, 0.5823, 0.9475], ["O", 0.9079, 0.6555, 0.7991], ["O", 0.5328, 0.7614, 0.9479], ["La", 0.7752, 0.0221, 0.8443], ["La", 0.0259, 0.0296, 0.9344], ["Hf", 0.3061, 0.7297, 0.8275], ["Hf", 0.2206, 0.6738, 0.7165], ["La", 0.4911, 0.7822, 0.7449], ["Hf", 0.4305, 0.6063, 0.6595], ["O", 0.5529, 0.4828, 0.6569], ["La", 0.1804, 0.1639, 0.6264], ["La", 0.2847, 0.453, 0.5294], ["La", 0.5191, 0.2517, 0.5075], ["O", 0.2947, 0.7693, 0.7651], ["La", 0.743, 0.8155, 0.9423], ["O", 0.5342, 0.9852, 0.6252], ["La", 0.7572, 0.1563, 0.5826], ["Hf", 0.3956, 0.0466, 0.8408], ["O", 0.3306, 0.6926, 0.8906], ["O", 0.561, 0.2011, 0.6913], ["O", 0.6631, 0.6748, 0.7677], ["O", 0.3858, 0.2176, 0.633], ["O", 0.8799, 0.2161, 0.6996], ["O", 0.9545, 0.0837, 0.6088], ["O", 0.0339, 0.6034, 0.8743], ["La", 0.2169, 0.5256, 0.8998], ["O", 0.8599, 0.9496, 0.9682], ["O", 0.8546, 0.3754, 0.9699], ["O", 0.1269, 0.1299, 0.467], ["Hf", 0.7604, 0.7036, 0.8175], ["La", 0.9768, 0.7295, 0.6454], ["O", 0.256, 0.6608, 0.5019], ["Hf", 0.4115, 0.4755, 0.818], ["La", 0.8056, 0.4647, 0.5995], ["Hf", 0.9187, 0.0673, 0.6673], ["O", 0.3623, 0.8721, 0.9883], ["O", 0.517, 0.9544, 0.7089], ["O", 0.2496, 0.5654, 0.8216], ["O", 0.5356, 0.0143, 0.4963], ["Hf", 0.4454, 0.0828, 0.672], ["O", 0.261, 0.3992, 0.9516], ["Hf", 0.588, 0.1157, 0.9253], ["La", 0.2736, 0.3648, 0.7155], ["O", 0.1619, 0.3464, 0.5801], ["Hf", 0.5199, 0.9751, 0.5638], ["O", 0.4605, 0.6417, 0.8176], ["O", 0.1299, 0.3582, 0.6659], ["O", 0.9847, 0.5213, 0.6279], ["O", 0.9107, 0.3987, 0.7716], ["O", 0.6597, 0.3056, 0.6207], ["La", 0.2959, 0.2188, 0.9236], ["La", 0.9624, 0.187, 0.7665], ["O", 0.7786, 0.7987, 0.4972], ["O", 0.9551, 0.7609, 0.5616], ["O", 0.6896, 0.2315, 0.9019], ["O", 0.1771, 0.6302, 0.6565], ["O", 0.0715, 0.1526, 0.8265], ["O", 0.6336, 0.1178, 0.9857], ["La", 0.5318, 0.612, 0.8974], ["O", 0.9161, 0.3673, 0.4785], ["La", 0.758, 0.9915, 0.487], ["Hf", 0.1551, 0.4819, 0.6214], ["O", 0.1445, 0.8031, 0.8396], ["O", 0.5614, 0.141, 0.563], ["La", 0.7474, 0.3733, 0.8119], ["O", 0.3605, 0.555, 0.716], ["Hf", 0.0997, 0.6928, 0.5288], ["O", 0.0215, 0.5958, 0.4905], ["O", 0.1377, 0.3893, 0.4912], ["O", 0.6053, 0.8276, 0.5579], ["La", 0.6928, 0.5555, 0.7112], ["La", 0.8519, 0.5527, 0.906], ["Hf", 0.0081, 0.7729, 0.8816], ["O", 0.6793, 0.3457, 0.7356], ["O", 0.9335, 0.7177, 0.9419], ["O", 0.5976, 0.6169, 0.4729], ["O", 0.3425, 0.3447, 0.7828], ["O", 0.264, 0.0541, 0.7971], ["O", 0.1619, 0.5909, 0.5715], ["O", 0.8933, 0.1195, 0.8917], ["O", 0.215, 0.0648, 0.9595], ["O", 0.0423, 0.9761, 0.7716], ["O", 0.8792, 0.3781, 0.8723], ["La", 0.9349, 0.8112, 0.749], ["La", 0.0325, 0.2572, 0.5302], ["O", 0.3382, 0.4591, 0.6354], ["O", 0.7035, 0.5715, 0.8553], ["La", 0.2102, 0.9885, 0.7262], ["O", 0.7844, 0.866, 0.7991], ["O", 0.5716, 0.7005, 0.6857], ["O", 0.3915, 0.8749, 0.8431], ["O", 0.7503, 0.0991, 0.6528], ["Hf", 0.1169, 0.9865, 0.8295], ["O", 0.537, 0.0815, 0.8123], ["O", 0.9776, 0.9356, 0.8636], ["O", 0.2151, 0.0196, 0.8788], ["O", 0.3443, 0.2106, 0.8527], ["O", 0.0826, 0.8839, 0.6141], ["O", 0.8152, 0.9561, 0.5591], ["O", 0.1484, 0.6194, 0.9669], ["O", 0.6729, 0.9774, 0.9068], ["O", 0.1622, 0.3691, 0.8529], ["O", 0.3508, 0.7594, 0.6828], ["O", 0.3587, 0.8917, 0.4644], ["Hf", 0.2125, 0.25, 0.8155], ["O", 0.2918, 0.0055, 0.6566], ["O", 0.4401, 0.4453, 0.4843], ["O", 0.4827, 0.406, 0.5643], ["O", 0.881, 0.6418, 0.703], ["O", 0.4204, 0.6771, 0.6034], ["O", 0.7871, 0.7696, 0.6223], ["Hf", 0.8545, 0.2635, 0.9139], ["Hf", 0.0066, 0.9501, 0.5638], ["La", 0.258, 0.0197, 0.5104], ["O", 0.1282, 0.3015, 0.7629], ["La", 0.2785, 0.8292, 0.6199], ["O", 0.1054, 0.8022, 0.7094], ["O", 0.3597, 0.9447, 0.5655], ["O", 0.0008, 0.2253, 0.9515], ["O", 0.3497, 0.157, 0.7187], ["Hf", 0.7802, 0.777, 0.5601], ["O", 0.826, 0.757, 0.8763], ["La", 0.316, 0.8813, 0.9182], ["O", 0.1257, 0.086, 0.5598], ["O", 0.415, 0.4667, 0.8776], ["La", 0.5311, 0.634, 0.5445]]}, "definitions": "The barrier for holes is the channel's valence edge less the insulator's, and that for electrons is the insulator's conduction edge less the channel's. By our own rule, the glass's valence edge passes over one filled level for every 20 anions, which in oxides usually puts it 0.2 to 0.7 eV under the highest, and with nitrogen can put it further. Its conduction edge passes over up to as many empty levels that are spread over fewer than ten atoms.", "run_times": ["r²SCAN and HSE06 on the channel's crystal in our DFT code (8 atoms): 322 s on 16 vCPUs (Intel Xeon).", "melt, quench and vibrations of the glass with PET-MAD, 6 runs (100 atoms): 1,805 to 3,463 s each on 4 vCPUs (AMD EPYC).", "r²SCAN relaxation of the glass in our DFT code, 6 runs (100 atoms): 272 to 474 s each on 16 vCPUs (AMD EPYC, Intel Xeon).", "levels of the glass in our DFT code, once with HSE06 and twice with dielectric-dependent PBE0, 6 runs (100 atoms): 453 to 999 s each on 16 vCPUs (AMD EPYC, Intel Xeon).", "melt and quench of the insulator on the channel with PET-MAD, 10 runs (235 atoms): 519 to 1,931 s each on 16 vCPUs (AMD EPYC, Intel Xeon).", "r²SCAN relaxation of the stack in our DFT code, 10 runs (235 atoms): 306 to 987 s each on 16 vCPUs (AMD EPYC, Intel Xeon)."]}